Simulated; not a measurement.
{"what": "The passage of one Ga atom through monolayer h-BN with a single B vacancy whose 3 rim atoms are replaced by O.", "series": ["Metals through monolayer h-BN with a single B vacancy whose 3 rim atoms are replaced by O (the metal changes)", "Ga through openings in monolayer h-BN (the opening changes)"], "method": "Plane-wave PAW DFT in our DFT code, with a smooth cutoff about 540 eV, Gaussian smearing of 0.01 eV, a dipole correction and a search for lower electronic states at each minimum and top. Structures, and every value that names no other method, are from r²SCAN+rVV10 on Γ alone, at its own lattice constant. The values of HSE06+rVV10, rev-vdW-DF2, RPBE are single points at those structures, and not their own minima or saddles. HSE06's rVV10 has our DFT code's own fitted damping. RPBE has no dispersion. The periodic cell is neutral, with one guest, and the sheet free-standing, with no substrate, metal film or field. Energies are static, with no zero-point or thermal terms, and with collinear spin and no spin–orbit coupling.", "search": "The learned potential PET-MAD-S 1.6 proposed the structures: it dropped the atom on up to ten spots of each face (or of one, where they're alike) and put it at 16 random places in the sheet, all within 2.3 Å of the defect's middle, and relaxed 9 ways through, of which 2 had their minima relaxed in DFT. The minima and tops given here were then relaxed in r²SCAN+rVV10, with every atom free and the cell fixed, the tops by a climbing elastic band. The atom was also dropped into the widest channel in r²SCAN+rVV10 itself. The path is the lowest over all those hops, which may be joined through copies by symmetry. Hops that looked far lower than the highest weren't climbed. No path was tried on which the atom stays behind in place of one of the sheet's, so a lower route may exist.", "lab_check": "The barriers are unchecked, as we found no measured one for a metal's passage through a known opening. Against related measurements, mostly on supported sheets or bulk crystals, r²SCAN+rVV10 missed two of our marks. Taking a top under the free atom's energy plus 0.3 eV as passable, it gave 4 of 5 reported outcomes (3 of them inferred with DFT's help), but not the only one that was blocked, Au at bilayer silica. For K on graphene it gave a binding 46% (0.46 eV) stronger, and a height just over 7% lower, than those on graphite, against marks of 25% and 7%. It met our marks on 6 bond lengths in graphene's holes (1.2% off on average; 4 are EXAFS fits of N-doped carbon powders) and on adatoms' sites and magnetism (5 of 6 right, but not Co's site).", "known_errors": "The search can miss a lower path or minimum. A second one, with other random starts and twice the effort, moved 5 of 58 random cases' barriers by over 0.1 eV: one down by 0.4 eV (53%), and four up by 8 to 14%. Another learned potential led DFT to a barrier over 0.1 eV lower in 2 of 27 (by 4 to 5%), and to such a deeper minimum in 1 of 28 (by 7% of its binding). Cells about twice as large moved 10 barriers by 0.05 eV on average (1.5% of their mean, but 45% of the smallest), and their binding energies by up to 7%, though the cases that depend most on the k-mesh weren't among them. In 4 cases VASP, on the same structures, differed by up to 0.02 eV in the barrier (at most 8%) and up to 0.13 eV in the binding energy (29% of that one).", "definitions": "A minimum counts if the guest has pulled none of the sheet's atoms from its place and lies within 3.1 Å of the defect's axis, or else only where no other was found. A landing is the lowest such one that an atom dropped from that side relaxed into, which can lie within the sheet, or at which the proposed paths stopped at over 0.5 Å from the middle on that side, if the way from there has the same top. A barrier is the path's top over that landing, so it leaves out the energy to get away again afterwards. The binding energy is the free atom's and the empty sheet's, less that of the deepest minimum that counts, which needn't lie on the path. A height is over the sheet's middle plane, as that lies about the atom. The solid metal is α-Ga.", "empty_sheet": {"cell": "O3B35N33", "unstrained_lattice_constant_A": 2.499, "faces_are_alike": true, "widest_straight_channel_radius_to_the_nuclei_A": 1.54, "buckling_A": 0.01, "cell_moment_muB": {"r²SCAN+rVV10": 0.0, "HSE06+rVV10": 0.0, "rev-vdW-DF2": 0.0, "RPBE": 0.0}, "highest_filled_and_lowest_empty_level_from_the_upper_vacuum_eV": {"r²SCAN+rVV10": [-6.14, -0.83], "HSE06+rVV10": [-6.69, -1.02]}, "about": "This is the lowest form that was found from starts near the plain cut. One whose atoms have hopped to other sites could be lower.", "largest_move_as_the_opening_relaxed_A": 0.1}, "free_atom_moment_muB": {"r²SCAN+rVV10": 1.0, "HSE06+rVV10": 1.0, "rev-vdW-DF2": 1.0, "RPBE": 1.0}, "energies": {"barrier_from_above_eV": {"r²SCAN+rVV10": 3.15, "HSE06+rVV10": 3.32, "rev-vdW-DF2": 3.31, "RPBE": 3.28}, "binding_energy_eV": {"r²SCAN+rVV10": 0.47, "HSE06+rVV10": 0.42, "rev-vdW-DF2": 0.43, "RPBE": -0.03}, "top_over_the_free_atom_eV": {"r²SCAN+rVV10": 2.68, "HSE06+rVV10": 2.9, "rev-vdW-DF2": 2.88, "RPBE": 3.31}, "deepest_minimum_over_the_solid_metal_eV": {"r²SCAN+rVV10": 2.56}, "top_over_the_solid_metal_eV": {"r²SCAN+rVV10": 5.71}, "deepest_minimum_over_an_adatom_on_the_perfect_sheet_eV": {"r²SCAN+rVV10": -0.15, "HSE06+rVV10": -0.11, "rev-vdW-DF2": -0.12, "RPBE": -0.04}, "top_over_an_adatom_on_the_perfect_sheet_eV": {"r²SCAN+rVV10": 3.01, "HSE06+rVV10": 3.21, "rev-vdW-DF2": 3.18, "RPBE": 3.24}}, "agreement": {"barrier_from_above": "The 4 functionals span 0.17 eV (5% of r²SCAN+rVV10's value), and agree on the sign.", "binding_energy": "The 4 functionals span 0.50 eV (106% of r²SCAN+rVV10's value), and differ in sign.", "top_over_the_free_atom": "The 4 functionals span 0.63 eV (24% of r²SCAN+rVV10's value), and agree on the sign."}, "rates": {"about": "log₁₀ of the passages a second of an atom at the upper landing, by Arrhenius's law with an assumed, and not calculated, attempt frequency of 10¹³ per second. It leaves out getting away on the far side, and the atom's leaving by easier ways.", "at_100_C": {"r²SCAN+rVV10": -29.5, "HSE06+rVV10": -31.8, "rev-vdW-DF2": -31.7, "RPBE": -31.3, "spread_in_decades": 2.3}, "at_400_C": {"r²SCAN+rVV10": -10.6, "HSE06+rVV10": -11.9, "rev-vdW-DF2": -11.8, "RPBE": -11.6, "spread_in_decades": 1.3}}, "landing_from_above": {"height_A": 2.35, "nearest_neighbours_A": {"O": [2.63, 2.64]}, "guest_hirshfeld_moment_muB": 0.74, "guest_bader_charge_e": 0.08, "largest_move_of_a_sheet_atom_A": 0.21, "cell_moment_muB": {"r²SCAN+rVV10": 1.0, "HSE06+rVV10": 1.0, "rev-vdW-DF2": 1.0, "RPBE": 1.0}, "highest_filled_and_lowest_empty_level_from_the_upper_vacuum_eV": {"r²SCAN+rVV10": [-2.72, -1.89], "HSE06+rVV10": [-2.89, -1.7]}}, "top_of_the_path": {"height_A": 0.12, "nearest_neighbours_A": {"O": [1.92, 2.05], "B": [1.94, 2.21]}, "guest_hirshfeld_moment_muB": 0.37, "guest_bader_charge_e": 0.98, "sheet_bonds_opened": ["B–O from 1.37 to 2.92 Å"], "largest_move_of_a_sheet_atom_A": 2.09, "cell_moment_muB": {"r²SCAN+rVV10": 1.0, "HSE06+rVV10": 1.0, "rev-vdW-DF2": 1.0, "RPBE": 1.0}, "highest_filled_and_lowest_empty_level_from_the_upper_vacuum_eV": {"r²SCAN+rVV10": [-2.46, -1.33], "HSE06+rVV10": [-2.68, -1.18]}, "energy_of_bending_the_sheet_alone_eV": 6.48}, "path": {"about": "From above to below, in r²SCAN+rVV10. Energies count from the landing from above, and the images' include the smearing's entropy.", "steps": [{"minimum_eV": 0.0, "height_A": 2.35, "nearest_neighbours_A": {"O": [2.63, 2.64]}}, {"hop": "climbed", "top_eV": 3.15, "images_height_A": [2.35, 2.2, 1.42, 0.12, -1.36, -1.76, -2.39, -2.56, -2.35], "images_eV": [0.0, 0.23, 1.57, 3.15, 1.82, 1.76, 1.55, 0.15, 0.0], "images_cell_moment_muB": [1.0, 1.0, 1.0, 1.0, 1.0, 1.0, 1.0, 1.0, 1.0]}, {"minimum_eV": 0.0, "height_A": -2.35, "nearest_neighbours_A": {"O": [2.63, 2.64]}}], "crosses_this_far_from_the_axis_A": 0.8}, "structures": {"about": "Cartesian positions in Å, from r²SCAN+rVV10, of the guest and of 24 of the sheet's atoms about its way.", "cell": [[14.996, 0.0, 0.0], [-7.498, 12.987, 0.0], [0.0, 0.0, 14.0]], "empty": ["O 1.34 -0.77 0.00", "B -1.22 2.17 0.00", "O 0.00 1.54 0.00", "B -2.50 4.33 0.00", "N -1.25 3.62 0.00", "B 1.27 -2.14 0.00", "N 2.51 -2.89 0.00", "B 2.49 -0.03 0.00", "N 3.76 -0.73 0.00", "B 1.22 2.17 0.00", "N 2.46 1.42 0.00", "B 0.00 4.34 0.00", "N 1.25 3.62 0.00", "B 3.76 -2.17 0.00", "B 3.72 2.15 0.00", "N -3.76 -0.73 0.00", "B -3.76 -2.17 0.00", "N -2.51 -2.89 0.00", "B -2.49 -0.03 0.00", "O -1.34 -0.77 0.00", "B -3.72 2.15 0.00", "N -2.46 1.42 0.00", "B -1.27 -2.14 0.00", "N 0.00 -2.84 0.00"], "landing_from_above": ["Ga -0.18 0.11 2.38", "O 1.34 -0.77 -0.22", "B -1.23 2.18 0.11", "O 0.00 1.54 0.17", "B -2.50 4.33 0.03", "N -1.25 3.61 0.05", "B 1.28 -2.14 -0.09", "N 2.51 -2.89 -0.06", "B 2.49 -0.04 -0.09", "N 3.76 -0.73 -0.06", "B 1.23 2.18 0.04", "N 2.46 1.42 -0.03", "B 0.00 4.34 0.03", "N 1.25 3.61 0.01", "B 3.76 -2.17 -0.05", "B 3.72 2.15 -0.03", "N -3.76 -0.73 0.05", "B -3.76 -2.17 0.03", "N -2.51 -2.89 0.02", "B -2.50 -0.03 0.12", "O -1.33 -0.77 0.18", "B -3.73 2.15 0.04", "N -2.46 1.42 0.07", "B -1.27 -2.15 0.05", "N 0.00 -2.84 -0.03"], "top_of_the_path": ["Ga -0.02 0.79 -0.39", "O 1.37 -0.72 -0.44", "B -1.39 2.11 0.00", "O 0.70 1.58 -1.97", "B -2.50 4.30 0.07", "N -1.27 3.56 -0.09", "B 1.27 -2.12 -0.22", "N 2.49 -2.87 -0.14", "B 2.61 0.02 -0.42", "N 3.79 -0.73 -0.15", "B 1.49 2.23 -1.10", "N 2.63 1.43 -0.56", "B 0.00 4.26 -0.33", "N 1.28 3.61 -0.60", "B 3.76 -2.17 -0.09", "B 3.81 2.17 -0.22", "N -3.82 -0.75 0.41", "B -3.80 -2.18 0.26", "N -2.53 -2.88 0.14", "B -2.61 -0.01 0.33", "O -1.41 -0.74 0.09", "B -3.81 2.16 0.42", "N -2.59 1.42 0.41", "B -1.31 -2.14 0.04", "N -0.02 -2.79 -0.09"]}, "run_times": ["relaxation with r²SCAN+rVV10 in our DFT code (2 atoms): 4 s on 8 vCPUs (AMD EPYC).", "starting structures, relaxed by the learned potential PET-MAD-S 1.6 (71 atoms): 59 s on 4 vCPUs (AMD EPYC).", "r²SCAN+rVV10 relaxations in our DFT code, with searches for lower electronic states, 8 runs (71 to 72 atoms): 30 to 183 s each on 16 vCPUs (AMD EPYC, Intel Xeon).", "a search for resting places and paths, by the learned potential PET-MAD-S 1.6 (72 atoms): 1,044 s on 8 vCPUs (AMD EPYC).", "r²SCAN+rVV10 climbing elastic band in our DFT code, with a search for lower electronic states at its top, 2 runs (72 atoms): 1,421 to 1,955 s each on 16 vCPUs (Intel Xeon).", "single points in our DFT code, with searches for lower electronic states, by r²SCAN+rVV10, rev-vdW-DF2, RPBE, 4 runs (1 to 72 atoms): 58 to 339 s each on 16 vCPUs (AMD EPYC, Intel Xeon).", "HSE06+rVV10 single point in our DFT code, started from r²SCAN+rVV10's, with searches for lower electronic states, 2 runs (72 atoms): 20 to 26 s each on one H100.", "single points in our DFT code, with searches for lower electronic states, by r²SCAN+rVV10 (71 atoms): 127 s on 16 vCPUs (Intel Xeon).", "HSE06+rVV10 single point in our DFT code, started from r²SCAN+rVV10's, with searches for lower electronic states, 2 runs (1 to 71 atoms): 20 to 23 s each on one H200.", "r²SCAN+rVV10 relaxation of the solid metal in our DFT code (4 atoms): 34 s on 8 vCPUs (AMD EPYC)."]}